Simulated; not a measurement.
{"formula": "Y6ScIn3", "space_group": "P2_1/m", "property": "relaxed structure and formation energy", "method": {"name": "r²SCAN", "program": "dft", "known_error": "On alloys and other crystals with few anions or none in our tests, it missed measured formation enthalpies by 0.05 eV per atom and volumes by 1.5% on average. Its competing phases and elements may have used any of our builds. Put on one zero, their energies agreed within 0.13 meV per atom in nine of ten, but about one magnetic run in fifty ended in another state."}, "notes": ["The hull is built from a list of measured and predicted phases of these elements, in the same method. Most of those were relaxed by a learned potential and then loosely by DFT, which in a few left the potential's cell as it was.", "In our tests the cohesive energies of 22 transition metals missed by 0.4 eV per atom on average, and a compound carries its elements' errors in proportion.", "The states at the Fermi level are averaged over about 0.1 eV.", "A label such as Y1 counts that element's sites, in the structure's order.", "The formation energy is relative to hcp Y (ferromagnetic in r²SCAN, unlike the real metal; the moments lower that metal by about 40 meV per Y atom), hcp Sc (ferromagnetic in r²SCAN, unlike the real metal; the moments lower that metal by about 40 meV per Sc atom) and tetragonal In.", "Our list of phases has no other structure of this formula, so none was compared.", "r²SCAN can give a metal moments that are too large, or that the real one lacks, and can choose the wrong order."], "caution": "Some of these results are doubtful; see the notes after them.", "structure": {"cell": {"a": 9.815, "b": 5.268, "c": 11.39, "beta": 103.29}, "sites": [["Y", "2e", 0.0524, 0.25, 0.4085], ["Y", "2e", 0.2274, 0.25, -0.0168], ["Y", "2e", 0.3696, 0.25, 0.2856], ["Y", "2e", 0.4074, 0.25, 0.6022], ["Y", "2e", 0.6883, 0.25, 0.2151], ["Y", "2e", 0.852, 0.25, 0.8176], ["Sc", "2e", 0.5409, 0.25, 0.9104], ["In", "2e", 0.1262, 0.25, 0.6978], ["In", "2e", 0.7218, 0.25, 0.5324], ["In", "2e", 0.9673, 0.25, 0.1127]], "relaxed_in": "r²SCAN", "before_relaxation": {"source": "a calculated one from the Alexandria database", "space_group": "P2_1/m", "cell": {"a": 9.729, "b": 5.273, "c": 11.558, "beta": 106.24}, "sites": [["Y", "2e", 0.049, 0.25, 0.4089], ["Y", "2e", 0.2469, 0.25, 0.0012], ["Y", "2e", 0.3778, 0.25, 0.3204], ["Y", "2e", 0.3906, 0.25, 0.6158], ["Y", "2e", 0.6739, 0.25, 0.2014], ["Y", "2e", 0.8453, 0.25, 0.8189], ["Sc", "2e", 0.5387, 0.25, 0.9051], ["In", "2e", 0.122, 0.25, 0.7127], ["In", "2e", 0.721, 0.25, 0.5289], ["In", "2e", 0.9631, 0.25, 0.1105]]}}, "values": {"formation_energy_eV_per_atom": -0.37, "energy_above_hull_meV_per_atom": 76, "cohesive_energy_eV_per_atom": 3.97, "band_gap_eV": 0.0, "states_at_fermi_level_per_eV_per_atom": 0.62, "unenhanced_sommerfeld_coefficient_mJ_per_K2_per_mol_of_atoms": 1.45, "density_g_per_cm3": 5.35, "volume_Å3_per_atom": 28.66, "magnetic_order": "antiferromagnetic", "kind_of_order_is_decided_in_this_method": false, "net_moment_μB_per_formula_unit": 0.0, "dimensions_of_bonding": 3, "is_polar": false, "nearest_neighbours_Å": {"Y–In": 3.16, "Y–Sc": 3.37, "Y–Y": 3.4}, "neighbours": {"Y1": "7 In (6 at 3.21 to 3.41 and 1 at 3.82 Å) and 5 Y at 3.65 to 3.74 Å", "Y2": "4 In (1 at 3.17, 1 at 3.23 and 2 at 3.29 Å), 3 Sc (1 at 3.37 and 2 at 3.51 Å) and 6 Y at 3.41 to 3.73 Å", "Y3": "8 Y at 3.40 to 3.70 Å, 4 In (2 at 3.59, 1 at 3.92 and 1 at 3.99 Å) and 2 Sc at 3.69 Å", "Y4": "4 In (2 at 3.16, 1 at 3.19 and 1 at 3.36 Å), 1 Sc at 3.45 Å and 6 Y at 3.47 to 3.67 Å", "Y5": "4 In (1 at 3.21, 2 at 3.23 and 1 at 3.55 Å), 6 Y at 3.40 to 3.74 Å and 3 Sc (1 at 3.44 and 2 at 3.54 Å)", "Y6": "5 In (2 at 3.17, 1 at 3.21 and 2 at 3.29 Å), 5 Y (2 at 3.45, 2 at 3.67 and 1 at 3.73 Å) and 1 Sc at 3.45 Å", "Sc": "10 Y at 3.37 to 3.69 Å and 2 Sc at 3.54 Å", "In1 and In3": "8 Y at 3.17 to 3.29 Å and 2 In at 3.65 Å", "In2": "11 Y at 3.16 to 3.92 Å"}, "lowest_mixture_of_other_formulas": [{"formula": "Y2In", "space_group": "P6_3/mmc", "share_of_atoms": 0.8, "formation_energy_eV_per_atom": -0.495, "structure_is_from": "the Materials Project"}, {"formula": "Sc3In", "space_group": "P6_3/mmc", "share_of_atoms": 0.133, "formation_energy_eV_per_atom": -0.382, "structure_is_from": "the Materials Project"}, {"formula": "Y", "share_of_atoms": 0.067}], "energy_above_that_mixture_meV_per_atom": 76}, "notes_on_the_results": {"notes": ["DFT reaches this structure both by itself and after a learned potential has taken the relaxation's first steps. No distortion of lower symmetry was looked for, except any that an order of spins or orbitals brings, so the crystal may be unstable against one.", "The magnetic order is undecided, since the lowest states are too close to rank with confidence."]}, "run_times": {"relaxation_and_ground_state": ["The learned potential PET-MAD, first guess at the structure, which DFT may not use (20 atoms): 19 s on 4 vCPUs (AMD EPYC).", "r²SCAN single point, 2 runs (20 atoms, 18 k-points, spin-polarised): 39 to 96 s each on 4 vCPUs (Intel Xeon).", "r²SCAN single point, 122 runs: from 12 s (20 atoms, 80 k-points, light settings) to 5.5 min (40 atoms, 45 k-points, spin-polarised, light settings) on 16 vCPUs, summing to 2.9 h.", "r²SCAN relaxation, 8 runs (spin-polarised): from 69 s (20 atoms, 72 k-points, 4 steps) to 3.8 min (40 atoms, 40 k-points, 6 steps) on 16 vCPUs, summing to 19 min.", "r²SCAN single point (40 atoms, 40 k-points, spin-polarised, light settings): 25 min on 16 vCPUs (Intel Xeon).", "r²SCAN single point with band energies (40 atoms, 96 k-points, bands at 82 k-points, spin-polarised): 4.6 min on 16 vCPUs (Intel Xeon).", "Together these used 59 vCPU-hours."]}}